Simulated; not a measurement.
{"formula": "ErPSe4", "space_group": "P-1", "property": "electric field gradients and quadrupole couplings", "method": {"name": "r²SCAN+rVV10", "program": "our DFT code", "known_error": "In our tests on 74 crystals, 83 quadrupole couplings of various elements lay typically 10% from the measured ones, and within 25% four times in five, though small ones can be far off."}, "notes": ["The gradients are for atoms at rest. Vzz is the tensor's principal value of largest size. A site's number counts its element's sites in the structure's order.", "The remaining notes are on the crystal's structure and ground state.", "Er is calculated as trivalent, with its 4f electrons held in the core, so their moment and levels are left out. Its PAW file is pslibrary's, regenerated with an added f projector that was set by agreement with VASP.", "The gap in r²SCAN+rVV10 is typically 20 to 30% too narrow, by our tests."], "structure": {"cell": {"a": 6.627, "b": 6.841, "c": 7.102, "alpha": 85.43, "beta": 87.99, "gamma": 82.76}, "sites": [["Er", "2i", 0.2065, 0.2037, 0.0642], ["P", "2i", 0.3063, 0.7639, 0.7992], ["Se", "2i", 0.0826, 0.0305, 0.7366], ["Se", "2i", 0.112, 0.5276, 0.7633], ["Se", "2i", 0.3903, 0.7716, 0.0995], ["Se", "2i", 0.425, 0.258, 0.3836]], "relaxed_in": "r²SCAN+rVV10", "starting_structure": "a calculated one from the Open Quantum Materials Database"}, "values": {"sites": {"Er": {"Vzz_1e21_V_per_m2": null}, "P": {"Vzz_1e21_V_per_m2": -1.52, "asymmetry": 0.41, "Vzz_axis": "towards a neighbouring Se"}, "Se1": {"Vzz_1e21_V_per_m2": 42.3, "asymmetry": 0.09}, "Se2": {"Vzz_1e21_V_per_m2": 43.5, "asymmetry": 0.07}, "Se3": {"Vzz_1e21_V_per_m2": 42.9, "asymmetry": 0.1}, "Se4": {"Vzz_1e21_V_per_m2": 46.1, "asymmetry": 0.12}}}, "ground_state": {"method": "r²SCAN+rVV10", "program": "our DFT code", "energy_above_hull_meV_per_atom": 0, "magnetic_order_without_4f_moments": "none"}, "notes_on_the_results": {"notes": ["In 10²¹ V/m², Vzz comes out as −7.54 (asymmetry 0.69) at Er. That isn't given as a value, since the 4f electrons are frozen as a round shell, which leaves out their own gradient.", "By Löwdin's projections, P's p orbital along the axis of Vzz holds 1.00 electrons, and the two across it 0.98 each on average. These counts move charge from anions to cations, so they compare only between sites with like neighbours, and to about 0.03 electron. In our tests an imbalance of under 0.2 electron followed the gradient poorly."]}, "run_times": {"this_property": ["Our DFT code, r²SCAN+rVV10 single point with electric field gradients (12 atoms, 140 k-points): 23 s on 16 vCPUs (Intel Xeon).", "Our DFT code, r²SCAN+rVV10 single point (12 atoms, 140 k-points): 23 s on 16 vCPUs (Intel Xeon).", "Together these used 12 vCPU-minutes."]}}